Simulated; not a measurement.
{"subject": "Diffusion of one Pt adatom on monolayer MoS₂ under 1.5% of biaxial tension", "series": ["Adatoms on monolayer MoS₂ under 1.5% of biaxial tension, in which the adatom changes", "Pt adatoms on monolayer MoS₂, under strain, in which the biaxial strain changes"], "substrate": "The cell has Mo₁₆S₃₂ and one adatom, in 12.88 × 12.88 Å at 60°, and is 18.6 Å high. The sheet is free-standing, with no atom held, and its unstrained r²SCAN+rVV10 lattice constant is 3.172 Å. The clean slab was relaxed in each semilocal method, also from one random shake, which found nothing lower by over 0.02 eV.", "method": {"r²SCAN+rVV10": "Plane-wave PAW in the DFT code, with a cutoff of 570 eV (the middle of a smooth one), 2 × 2 k-points centred on Γ, Gaussian smearing of 0.01 eV extrapolated to zero, and a dipole correction. Spin is collinear, with a free moment. Each site and saddle is converged to 0.03 eV/Å on DFT's own forces, and each saddle's DFT curvature along its path is negative or nearly zero, unless a doubt says otherwise. Forces had an SCF tolerance of 1e-6 eV an atom, which is looser than the default. Each energy had the default, and the program's search for lower electronic states.", "rev-vdW-DF2": "Converged in the same way at its own lattice constant (-0.1%), with a cutoff of 420 eV. Its points began at r²SCAN+rVV10's, and it had no search of its own for other sites or paths.", "PBEsol": "Converged in the same way at its own lattice constant (-1.0%), with a cutoff of 420 eV. Its points began at r²SCAN+rVV10's, and it had no search of its own for other sites or paths.", "HSE06+D3(BJ)": "Single points on r²SCAN+rVV10's structures, at 420 eV, with the search for lower electronic states. D3 has its published weights, under which its coefficients can jump along a path, so the barriers are HSE06's without it. Only each route's highest saddle was repeated.", "search": "The learned potential PET-MAD-S v1.6.0 and then PET-OMAD-S v1.0.0, corrected to this case's 18 r²SCAN+rVV10 points, proposed the structures. From 6 unlike places it found 3 sites and traced 4 paths between sites. Exchange with the surface's atoms isn't covered. Every energy here is DFT's, but which sites a saddle joins, and the stability of each point in other directions, rest on that corrected potential.", "left_out": "The energies have no zero-point or thermal part, and no spin–orbit coupling. The cell is neutral, and the surface has no defects but those named."}, "known_errors": ["Against 87 measured barriers on flat faces, mostly of metals, r²SCAN+rVV10's median error is 26% (0.08 eV), more often too high than too low, which misses our mark of 20%. Between cases that share an adatom or a substrate and differ by over 0.1 eV, it has the right order in 169 of 186 pairs, with a mean error of 47% of the mean difference. The measurements have errors too, and those of different laboratories sometimes differ severalfold. Only 9 of them aren't on metals (Ge(001), Si(001), TiO2(110), graphene), and there the median error is 31% (0.09 eV), or 26% in PBEsol.", "Against 26 measured adsorption energies of metal atoms, nearly all on metals, r²SCAN+rVV10's median error is 26% (0.53 eV; always guessing the measured median gives 15%), and it binds too strongly in 21. That misses our mark of 10%.", "A harder search from other starts, begun on another potential, was made for 10 random cases of this sort. It changed 1 of 8 barriers by over 0.03 eV (+0.03 eV), and 1 more had a value in only one of the searches. Rearranged structures are only met by chance, and it met one over 0.1 eV below the usual search's lowest in none of those cases. In one its lowest site was 0.4 eV (15%) higher.", "In 5 random cases on sheets, a wider cell changed barriers by a mean of 0.01 eV (2% of their mean size) and at most 0.02 eV, and adsorption energies by a mean of 0.03 eV (1% of their mean size) and at most 0.08 eV. In 1 case the larger cell gave no barrier."], "meanings": "An adsorption energy is from the clean slab and the free atom, and is negative where the atom binds. A barrier for hopping is the highest saddle on the lowest route that was found from the adatom's lowest site to a copy of it, less that site's energy. A structure counts as rearranged, and not as a site, if an atom of the slab has left its place, or if the adatom lies over 2 Å below where it would touch the slab from above (by covalent radii).", "energies_eV": {"barrier for hopping, in the easiest direction": {"r²SCAN+rVV10": 0.681, "rev-vdW-DF2": 0.629, "PBEsol": 0.728, "HSE06": 0.669}, "adsorption energy": {"r²SCAN+rVV10": -3.218, "rev-vdW-DF2": -3.188, "PBEsol": -3.715, "HSE06+D3(BJ)": -3.098}}, "agreement_between_methods": ["The barrier for hopping spans 0.099 eV among these 4 methods, or 15% of their mean size.", "The adsorption energy spans 0.617 eV among these 4 methods, or 19% of their mean size.", "They agree on the sign of each energy that more than one of them gives."], "beyond_DFT": "RPA single points on r²SCAN+rVV10's structures put the easiest hop's saddle +0.67 eV from the site. They take PBEsol's orbitals without spin, a cutoff of 570 eV, a screening cutoff of 300 eV and the same k-mesh, and their convergence in those wasn't tested.", "rates_per_second": {"about": "At 25, 100, 250 and 400 °C, for crossing one copy of that saddle from the site that its barrier counts from, by transition-state theory with no tunnelling or recrossing. Every method takes r²SCAN+rVV10's prefactors, which treat the adatom alone, on a held slab, as a quantum harmonic oscillator. The prefactors haven't been checked against measurements, and an error of 0.1 eV in a barrier changes a rate 49-fold at 25 °C and 5.6-fold at 400 °C.", "hopping, in the easiest direction": {"prefactor": "3.0e12, 2.9e12, 2.9e12, 2.9e12 (from vibrations of 2.6, 2.6 and 4.2 THz at the site, and 2.9 and 3.3 THz across the saddle)", "r²SCAN+rVV10": "9.1e0, 1.9e3, 8.1e5, 2.3e7", "rev-vdW-DF2": "6.9e1, 9.4e3, 2.6e6, 5.7e7", "PBEsol": "1.5e0, 4.3e2, 2.8e5, 1.0e7", "HSE06": "1.5e1, 2.7e3, 1.1e6, 2.9e7", "fastest_over_slowest": "47, 22, 9, 5.5"}}, "routes_in_r²SCAN+rVV10": {"barrier for hopping, in the easiest direction": "Routes of this height span the whole plane. On the corrected potential one of them has 2 moves, of 1.9 and 1.9 Å, and advances by (-1.6, 2.8) Å."}, "sites_and_saddles_in_r²SCAN+rVV10": {"lowest site": {"place": "the site above Mo", "nearest_neighbours_A": "3 S at 2.29, 1 Mo at 2.69", "height_over_the_clean_slab's_outermost_atom_A": 1.19, "most_displaced_atom_of_the_slab": "S, by 0.16 Å", "adatom's_Bader_charge_e": 0.09, "adatom's_Hirshfeld_moment_muB": 0.0, "highest_filled_and_lowest_empty_level_at_the_sampled_k_points_from_the_vacuum_eV": {"r²SCAN+rVV10": [-5.67, -4.2], "HSE06+D3(BJ)": [-5.93, -4.03]}, "atoms_around_the_adatom_A": "Pt 0.00 0.00 0.00; S 1.73 1.00 -1.12; S 0.00 -2.00 -1.12; S -1.73 1.00 -1.12; Mo 0.00 0.00 -2.69; S 3.23 -1.86 -1.19; S 0.00 3.73 -1.19; S -3.23 -1.86 -1.20"}, "saddle of the hop": {"energy_over_the_lowest_site_eV": 0.681, "place": "0.3 Å from a hexagon's centre", "nearest_neighbours_A": "2 S at 2.24, 1 S at 2.56", "height_over_the_clean_slab's_outermost_atom_A": 1.38, "most_displaced_atom_of_the_slab": "S, by 0.10 Å", "adatom's_Bader_charge_e": 0.12, "adatom's_Hirshfeld_moment_muB": 0.0, "highest_filled_and_lowest_empty_level_at_the_sampled_k_points_from_the_vacuum_eV": {"r²SCAN+rVV10": [-5.79, -4.46], "HSE06+D3(BJ)": [-6.05, -4.18]}, "adatom's_rough_share_of_the_motion_along_the_path": 0.9, "atoms_around_the_adatom_A": "Pt 0.00 0.00 0.00; S -0.33 1.77 -1.34; S 1.36 -1.17 -1.34; S -1.89 -1.09 -1.35; Mo 1.33 0.77 -2.88; Mo -1.90 0.78 -2.91; Mo -0.27 -2.04 -2.91; S 2.95 1.70 -1.36; S -3.51 1.71 -1.38; S -0.28 -3.90 -1.38"}, "other site 1": {"energy_over_the_lowest_site_eV": 0.644, "place": "a hexagon's centre", "nearest_neighbours_A": "3 S at 2.26, 3 Mo at 3.20", "height_over_the_clean_slab's_outermost_atom_A": 1.14, "most_displaced_atom_of_the_slab": "S, by 0.17 Å", "adatom's_Bader_charge_e": 0.14, "adatom's_Hirshfeld_moment_muB": 0.0, "highest_filled_and_lowest_empty_level_at_the_sampled_k_points_from_the_vacuum_eV": {"r²SCAN+rVV10": [-5.9, -4.42]}, "atoms_around_the_adatom_A": "Pt 0.00 0.00 0.00; S -1.74 -1.00 -1.05; S 1.74 -1.00 -1.05; S 0.00 2.01 -1.05; Mo 0.00 -1.87 -2.60; Mo -1.62 0.94 -2.60; Mo 1.62 0.94 -2.60; S 0.00 -3.75 -1.11; S -3.25 1.88 -1.11; S 3.25 1.88 -1.11"}}, "clean_surface": {"band_edges_on_a_Γ_centred_3x3_mesh_from_the_vacuum_eV": {"r²SCAN+rVV10": [-6.05, -4.64], "HSE06+D3(BJ)": [-6.31, -4.5]}, "the_same_at_the_k_points_of_the_adatom's_runs,_which_can_miss_the_edges": {"r²SCAN+rVV10": [-6.05, -4.45], "HSE06+D3(BJ)": [-6.31, -4.27]}}, "free_atom": {"moment_muB": {"r²SCAN+rVV10": 2.0, "rev-vdW-DF2": 2.0, "PBEsol": 2.0, "HSE06+D3(BJ)": 2.0}, "has_fractional_occupations_in": ["rev-vdW-DF2", "PBEsol"]}, "run_times": ["r²SCAN+rVV10 scan of a sheet's lattice constant in the DFT code (3 atoms): 13 s on 8 vCPUs (AMD EPYC).", "r²SCAN+rVV10 relaxation of a clean slab (48 atoms): 180 s on 16 vCPUs (AMD EPYC).", "search for sites and paths on the learned potential PET-MAD-S v1.6.0 (49 atoms): 219 s on 8 vCPUs (AMD EPYC).", "r²SCAN+rVV10 single points that steer the search in the DFT code, 6 runs (49 atoms): 63 to 215 s each on 16 vCPUs (AMD EPYC, Intel Xeon).", "search for sites and paths on the learned potential PET-OMAD-S v1.0.0, corrected to the DFT points so far, 3 runs (49 atoms): 92 to 339 s each on 8 vCPUs (AMD EPYC).", "r²SCAN+rVV10 points that settle a minimum, and its search for lower states, in the DFT code, 2 runs (49 atoms): 443 to 1,012 s each on 16 vCPUs (Intel Xeon).", "r²SCAN+rVV10 points that settle a saddle, and its search for lower states, in the DFT code (49 atoms): 300 s on 16 vCPUs (AMD EPYC).", "r²SCAN+rVV10 single point of a clean slab, with the search for lower states, in the DFT code (48 atoms): 449 s on 16 vCPUs (Intel Xeon).", "r²SCAN+rVV10 states of a free atom in the DFT code (1 atoms): 323 s on 8 vCPUs (AMD EPYC).", "r²SCAN+rVV10 single point of a clean slab, for its band edges, in the DFT code (48 atoms): 10 s on 32 vCPUs (AMD EPYC).", "r²SCAN+rVV10 single points for the adatom's vibrations in the DFT code, 2 runs (49 atoms): 105 to 133 s each on 16 vCPUs (AMD EPYC).", "rev-vdW-DF2 scan of a sheet's lattice constant in the DFT code (3 atoms): 16 s on 8 vCPUs (AMD EPYC).", "rev-vdW-DF2 relaxation of a clean slab, 2 runs (48 atoms): 27 to 107 s each on 16 vCPUs (AMD EPYC 9755, Intel Xeon Platinum 8488C).", "rev-vdW-DF2 single point of a clean slab, with the search for lower states, in the DFT code (48 atoms): 84 s on 16 vCPUs (Intel Xeon).", "rev-vdW-DF2 states of a free atom in the DFT code (1 atoms): 41 s on 8 vCPUs (AMD EPYC).", "rev-vdW-DF2 points that settle a minimum, and its search for lower states, in the DFT code (49 atoms): 104 s on 16 vCPUs (AMD EPYC).", "rev-vdW-DF2 points that settle a saddle, and its search for lower states, in the DFT code (49 atoms): 126 s on 16 vCPUs (AMD EPYC).", "PBEsol scan of a sheet's lattice constant in the DFT code (3 atoms): 12 s on 8 vCPUs (AMD EPYC).", "PBEsol relaxation of a clean slab, 2 runs (48 atoms): 10 to 94 s each on 16 vCPUs (AMD EPYC 9755).", "PBEsol single point of a clean slab, with the search for lower states, in the DFT code (48 atoms): 43 s on 16 vCPUs (AMD EPYC 9755).", "PBEsol states of a free atom in the DFT code (1 atoms): 16 s on 8 vCPUs (AMD EPYC).", "PBEsol points that settle a minimum, and its search for lower states, in the DFT code (49 atoms): 83 s on 16 vCPUs (AMD EPYC).", "PBEsol points that settle a saddle, and its search for lower states, in the DFT code (49 atoms): 112 s on 16 vCPUs (AMD EPYC).", "HSE06+D3(BJ) single point of a clean slab, with the search for lower states, in the DFT code (48 atoms): 24 s on one H100.", "HSE06+D3(BJ) states of a free atom in the DFT code (1 atoms): 63 s on 8 vCPUs (AMD EPYC).", "HSE06+D3(BJ) single point of a clean slab, for its band edges, in the DFT code (48 atoms): 8 s on one H100.", "HSE06+D3(BJ) single points, with the search for lower states, in the DFT code (49 atoms): 47 s on one H100.", "RPA single points on PBEsol's orbitals in the DFT code (49 atoms): 4,083 s on one H100."]}